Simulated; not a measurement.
{"property": "how strain changes a hop's barrier", "host": "zinc-blende GaP", "formula": "GaP", "defect": "an interstitial Hf", "symbol": "Hf_i", "method": "Plane-wave PAW DFT, in a supercell of 256 sites with one k-point away from Γ, Gaussian smearing of 0.01 eV and no symmetry, at 0 K and without vibrations, dispersion or spin–orbit coupling. The starts are the lowest form and the highest saddle of the lowest path for long-range travel that a search with elastic bands had found in r²SCAN, without strain and with an older build. r²SCAN relaxed the atoms to 0.005 eV/Å without strain, and to 0.01 at each strain of the series. The saddle, to twice those forces, came from a minimum-mode search that tested its curvature and order once but not its ends, and was mostly followed by relaxations across that mode and our own Newton steps along it. HSE06 and PBEsol each moved the atoms again, without strain. Each method has its own lattice and elastic constants, and its cutoff's middle is 450 eV in r²SCAN, 390 eV in HSE06 and 390 eV in PBEsol. Each relaxed cell was searched for lower electronic states, with an open shell's net spin held. A strained one starts from the unstrained structure and magnetic order, so another form may come lower under strain. Dipoles come from the stress less the perfect supercell's, averaged over the defect's own symmetry.", "known_error": "This kind missed its check against measurements. The main methods missed five measured migration volumes, all small, by 93% of their mean size on average. Only one was in a host with a gap, germanium, where r²SCAN has the right sign but over twice the size. No saddle's anisotropy was checked. A migration volume can depend on the supercell's size, mostly in oxides and Ge. In r²SCAN a larger supercell changed 13 of 77 migration volumes by over 10% and 0.5 Å³, with a median of 19% among those. Ten of them were among the 32 in oxides, and two among the five in Ge.", "definitions": "Strain and stress are positive in tension. The conventional cell's a lies along x and its b in the plane of x and y, and tensors are listed as xx, yy, zz, yz, xz and xy. The elastic dipole is minus the formation energy's slope in the strain, with the atoms' chemical potentials fixed. The relaxation volume is that energy's slope in the pressure, where 1 Å³ is 6.24 meV/GPa. It's the crystal's change of volume at a fixed number of sites. An atom's listed neighbours are only its nearest, and may leave out bonds that are over about a tenth longer. The barrier is the saddle's energy over the lowest form's, which needn't lie beside it, and leaves out the defect's formation. The migration dipole is the saddle's less the mean over the lowest form's orientations, and a positive migration volume means that pressure raises the barrier. Under biaxial strain the crystal is a film on the named plane with a free face, and under uniaxial stress a bar along the named direction with free sides, both by linear elasticity. Slopes are for the printed orientation under each equivalent plane or direction. The series takes at each sign the one that lowers the energy most, as if the defect could turn, and does so for the form and the saddle separately, so it gives the easiest copy of this hop, which needn't be enough for long-range travel. The barrier's slopes hold only while a strain splits the lowest form's orientations by less than kT.", "notes": ["This charge needn't be the stable one at a given Fermi level.", "At some strains the program doubted the state or energy of the saddle (changed_orbitals)."], "host_crystal": {"space_group": "F-43m", "a_b_c_Å": {"r²SCAN": [5.452, 5.452, 5.452], "HSE06": [5.465, 5.465, 5.465], "PBEsol": [5.438, 5.438, 5.438]}, "volume_per_atom_Å3": {"r²SCAN": 20.26, "HSE06": 20.4, "PBEsol": 20.1}, "bulk_modulus_GPa": {"r²SCAN": 88, "HSE06": 88, "PBEsol": 85}, "elastic_constants_in_r²SCAN_GPa": {"C11": 142, "C12": 61, "C44": 73}, "band_gap_eV": {"r²SCAN": 1.85, "HSE06": 2.27, "PBEsol": 1.46}, "gap_under_pressure_meV_per_GPa": {"r²SCAN": -19.1, "HSE06": -20.1, "PBEsol": -21.1}}, "lowest_form": {"charge": 0, "net_spin_μB": 2, "structure_in_r²SCAN": {"point_group_within_0.04_Å": "3m", "in_words": "One Hf lies between the sites, with 4 Ga at 2.50 to 2.65 Å and 6 P at 2.76 to 2.78 Å. The largest moments, in μB, are 0.75 on Hf, 0.11 on P, 0.11 on P and 0.11 on P.", "nearest_atoms_Å": ["Hf 0.00 0.00 0.00", "Ga 1.45 -1.45 1.45", "Ga -1.55 1.55 1.49", "Ga -1.55 -1.49 -1.55", "Ga 1.49 1.55 -1.55", "P -0.13 -2.76 -0.13", "P 2.76 0.13 -0.13", "P -0.13 0.13 2.76", "P -0.05 0.05 -2.77", "P -2.78 0.05 -0.05", "P -0.05 2.78 -0.05"]}, "Bader_charges_and_volumes_in_r²SCAN": "Hf +1.32 e and 14.9 Å³; the perfect host's Ga +0.92 e and 14.7 Å³; the perfect host's P -0.92 e and 25.8 Å³", "elastic_dipole_eV": {"r²SCAN": [9.6, 9.6, 9.6, 0.9, -0.9, 0.9], "HSE06": [9.8, 9.8, 9.8, 0.9, -0.9, 0.9], "PBEsol": [8.0, 8.0, 8.0, 0.6, -0.6, 0.6]}, "relaxation_volume_Å3": {"r²SCAN": 17.6, "HSE06": 17.9, "PBEsol": 15.1}}, "saddle": {"charge": 0, "net_spin_μB": 2, "structure_in_r²SCAN": {"point_group_within_0.04_Å": "m", "in_words": "One Hf has 3 P at 2.45 to 2.54 Å, 1 Ga at 2.59 Å and 3 Ga at 3.14 to 3.26 Å, and lies 0.87 Å from a site of Ga, which in the perfect crystal has 4 neighbours at a mean 2.36 Å. One Ga lies between the sites, with 1 P at 2.53 Å, 3 Ga at 2.58 to 2.67 Å, 1 Hf at 2.59 Å, 2 P at 2.72 Å and 3 P at 2.94 to 2.96 Å. The host's other largest moves are P by 0.37 Å. The largest moments, in μB, are 0.70 on Hf and 0.19 on Ga.", "nearest_atoms_Å": ["Ga 0.87 0.87 0.40", "Hf -0.87 -0.87 -0.40", "P -1.83 -1.83 -2.45", "P 0.96 0.96 -2.12", "P 1.23 -1.81 0.67", "P -1.81 1.23 0.67", "Ga 2.46 2.46 -0.87", "Ga -0.36 2.56 2.07", "Ga 2.56 -0.36 2.07", "P 1.05 1.05 3.34", "P 3.82 1.05 0.58", "P 1.05 3.82 0.58", "Ga -3.07 -3.07 -0.81", "Ga -0.34 -3.05 1.96", "Ga -3.05 -0.34 1.96"]}, "Bader_charges_and_volumes_in_r²SCAN": "Hf +1.50 e and 17.4 Å³; Ga +0.27 e and 15.1 Å³", "elastic_dipole_eV": {"r²SCAN": [14.1, 14.1, 13.3, 2.3, 2.3, -2.3], "HSE06": [14.4, 14.4, 13.3, 1.9, 1.9, -1.9], "PBEsol": [12.3, 12.3, 10.7, 1.7, 1.7, -2.8]}, "relaxation_volume_Å3": {"r²SCAN": 25.3, "HSE06": 25.6, "PBEsol": 22.2}}, "hop": {"largest_moves_between_its_ends": "Ga by (1.3, 1.3, 1.6) Å and Hf by (1.2, 1.3, -1.4) Å", "barrier_eV": {"r²SCAN": 1.21, "HSE06": 1.17, "PBEsol": 1.2}, "migration_dipole_eV": {"r²SCAN": [4.5, 4.5, 3.7, 2.3, 2.3, -2.3], "HSE06": [4.6, 4.6, 3.5, 1.9, 1.9, -1.9], "PBEsol": [4.2, 4.2, 2.7, 1.7, 1.7, -2.8]}, "migration_volume_Å3": {"r²SCAN": 7.7, "HSE06": 7.7, "PBEsol": 7.0}, "slopes_of_the_barrier": {"meV_per_%_of_biaxial_strain": {"(0 0 1)": {"r²SCAN": -58, "HSE06": -62, "PBEsol": -61}, "(0 1 0), (1 0 0)": {"r²SCAN": -44, "HSE06": -42, "PBEsol": -32}}, "meV_per_%_of_strain_under_uniaxial_stress": {"[1 1 0]": {"r²SCAN": -5, "HSE06": -10, "PBEsol": -1}, "[1 -1 0]": {"r²SCAN": -52, "HSE06": -50, "PBEsol": -58}, "[1 0 -1], [0 1 -1]": {"r²SCAN": 1, "HSE06": -1, "PBEsol": 2}, "[0 1 1], [1 0 1]": {"r²SCAN": -44, "HSE06": -40, "PBEsol": -33}}}, "classical_rates_with_an_assumed_prefactor_of_1e13_per_s": {"at_400_°C": {"log10_of_hops_per_s": {"r²SCAN": 3.9, "HSE06": 4.2, "PBEsol": 4.0}, "factor_at_1_GPa_of_pressure": {"r²SCAN": 0.44, "HSE06": 0.44, "PBEsol": 0.47}, "range_of_the_methods_in_decades": 0.3}}}, "agreement_of_the_methods": "Each of the defect's volumes and slopes has 3 methods. Of the 8 that aren't close to zero, they agree on every sign, and their range is a median 15% of the largest size.", "series_in_r²SCAN": {"hydrostatic_pressure": {"volume_change_%": [-1.5, 0.0, 1.5], "pressure_GPa": [1.36, 0.0, -1.27], "lowest_form": {"change_in_formation_energy_meV": [146, 0, -144], "mean_distance_from_Hf_to_its_4_nearest_Ga_Å": [2.6, 2.614, 2.631]}, "saddle": {"change_in_formation_energy_meV": [209, 0, -206], "mean_distance_from_Hf_to_its_3_nearest_P_Å": [2.505, 2.512, 2.519]}, "barrier_eV": [1.276, 1.213, 1.151]}, "biaxial_strain_on_(0 0 1)_unless_another_is_named": {"strain_%": [-2.0, -1.0, 0.0, 1.0, 2.0], "stress_GPa": [-3.24, -1.57, 0.0, 1.46, 2.83], "volume_change_per_unit_strain": 1.15, "lowest_form": {"change_in_formation_energy_meV": [167, 93, 0, -125, -272], "mean_distance_from_Hf_to_its_4_nearest_Ga_Å": [2.594, 2.598, 2.614, 2.622, 2.633]}, "saddle": {"plane": ["(0 1 0)", "(0 1 0)", null, "(0 0 1)", "(0 0 1)"], "change_in_formation_energy_meV": [264, 144, 0, -170, -345], "mean_distance_from_Hf_to_its_3_nearest_P_Å": [2.501, 2.506, 2.512, 2.518, 2.524]}, "barrier_eV": [1.31, 1.264, 1.213, 1.168, 1.14]}, "uniaxial_stress_along_[1 1 0]_unless_another_is_named": {"strain_%": [-1.0, 0.0, 1.0], "stress_GPa": [-1.52, 0.0, 1.45], "volume_change_per_unit_strain": 0.56, "lowest_form": {"direction": ["[1 -1 0]", null, "[1 1 0]"], "change_in_formation_energy_meV": [33, 0, -70], "mean_distance_from_Hf_to_its_4_nearest_Ga_Å": [2.61, 2.614, 2.618]}, "saddle": {"direction": ["[1 0 -1]", null, "[1 -1 0]"], "change_in_formation_energy_meV": [42, 0, -112], "mean_distance_from_Hf_to_its_3_nearest_P_Å": [2.513, 2.512, 2.514]}, "barrier_eV": [1.222, 1.213, 1.171]}}, "run_times": ["r²SCAN relaxation and search for lower states of the perfect supercell, in the DFT code (256 atoms): 176 s on 32 vCPUs (AMD EPYC).", "r²SCAN relaxation and search for lower states, in the DFT code (257 atoms): 489 s on 32 vCPUs (Intel Xeon 6975P-C).", "r²SCAN relaxations and searches for lower states under strain of the perfect supercell, in the DFT code, 6 runs (256 atoms): 316 to 649 s each on 32 vCPUs (AMD EPYC).", "r²SCAN relaxations and searches for lower states under strain, in the DFT code (257 atoms): 5,005 s on 32 vCPUs (AMD EPYC 9755).", "r²SCAN saddle search and search for lower states, in the DFT code (257 atoms): 5,692 s on 32 vCPUs (AMD EPYC 9755).", "r²SCAN saddle searches and searches for lower states under strain, in the DFT code (257 atoms): 14,004 s on 32 vCPUs (AMD EPYC 9755).", "HSE06 relaxation and search for lower states of the perfect supercell, in the DFT code (256 atoms): 56 s on one H200.", "HSE06 relaxation and search for lower states, in the DFT code (257 atoms): 100 s on one H100.", "HSE06 saddle search and search for lower states, in the DFT code (257 atoms): 114 s on one H100.", "PBEsol relaxation and search for lower states of the perfect supercell, in the DFT code (256 atoms): 196 s on 16 vCPUs (AMD EPYC).", "PBEsol relaxation and search for lower states, in the DFT code (257 atoms): 727 s on 16 vCPUs (AMD EPYC 9755).", "PBEsol saddle search and search for lower states, in the DFT code (257 atoms): 1,025 s on 16 vCPUs (Intel Xeon 6975P-C)."]}